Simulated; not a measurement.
{"formula": "LaPO4", "space_group": "P2_1/c", "property": "relaxed structure and ground state", "method": {"name": "BLYP", "program": "dft", "in_general": "The crystal is relaxed with density functional theory in a plane-wave PAW code, using BLYP, a GGA functional, with spin. DFT starts from a learned potential's guess (PET-MAD or PET-OMat) where that lies near the starting structure, and from the starting structure too where the guess goes far. A few collinear magnetic orders are tried wherever a moment survives, and the relaxation keeps the starting symmetry unless such an order lowers it. All this is at 0 K, for perfectly ordered crystals, without zero-point energy, spin–orbit coupling, a Hubbard U or long-range dispersion forces."}, "structure": {"cell": {"a": 6.628, "b": 7.227, "c": 8.418, "beta": 125.8}, "sites": [["La", "4e", 0.19, 0.1578, 0.2865], ["P", "4e", 0.3054, 0.6602, 0.1964], ["O", "4e", 0.1182, 0.6733, 0.6194], ["O", "4e", 0.1898, 0.5066, 0.2497], ["O", "4e", 0.3343, 0.6005, 0.0326], ["O", "4e", 0.4254, 0.2109, 0.1295]], "relaxed_in": "BLYP", "starting_structure": "a measured one from the Crystallography Open Database", "before_relaxation": {"space_group": "P2_1/c", "cell": {"a": 6.503, "b": 7.071, "c": 8.28, "beta": 126.59}, "sites": [["La", "4e", 0.1809, 0.1603, 0.2815], ["P", "4e", 0.3074, 0.6639, 0.1953], ["O", "4e", 0.1165, 0.6685, 0.6201], ["O", "4e", 0.1974, 0.5077, 0.2497], ["O", "4e", 0.327, 0.6071, 0.0252], ["O", "4e", 0.4176, 0.2168, 0.1277]]}}, "values": {"volume_Å3_per_atom": 13.63, "density_g_per_cm3": 4.75, "formation_energy_eV_per_atom": -3.066, "band_gap_eV": 4.3, "least_direct_gap_eV": 4.3, "magnetic_order": "none"}, "measured": ["Measured at an unlisted temperature: a = 6.503 Å, b = 7.071 Å, c = 8.280 Å and β = 126.59° (Ni et al., American Mineralogist 80, 21, 1995; COD 9001647). The relaxed volume is 7.0% larger. In the measured cell, the relaxed fractional coordinates put every atom within 0.07 Å of its measured place."], "notes_on_the_results": {"notes": ["Relaxed LaPO₄: space group P2_1/c, 24 atoms in the primitive cell, 13.63 Å³ per atom, 4.75 g/cm³", "Neighbours: La has 9 O at 2.52 to 2.86 Å [1 more O at 3.38 Å]. P has 4 O (1 at 1.55, 2 at 1.56 and 1 at 1.57 Å). O1 has 1 P at 1.57 Å and 3 La (1 at 2.67, 1 at 2.77 and 1 at 2.86 Å). O2 has 1 P at 1.56 Å and 2 La at 2.54 and 2.59 Å. O3 has 1 P at 1.56 Å and 2 La at 2.52 and 2.61 Å. O4 has 1 P at 1.55 Å and 2 La at 2.53 and 2.60 Å.", "Formation energy: −3.066 eV per atom, from double hcp La (space group P6_3/mmc), black P (space group Cmce; measured enthalpies start from red P or else from white P, which lies higher) and O₂ molecules.", "Magnetism: no moments survive from a start with parallel spins.", "Band gap (BLYP): 4.30 eV, direct, at the zone-boundary point k = (0.5, 0, 0). The conduction bands are as low at a point near k = (0.33, 0, −0.33), to within 0.01 eV. Here k is in the reciprocal axes of the conventional cell."]}, "run_times": {"this_calculation": ["BLYP single point (24 atoms, 36 k-points, spin-polarised): 18 s on 4 vCPUs (Intel Xeon).", "BLYP single point (24 atoms, 126 k-points): 6 s on 16 vCPUs (Intel Xeon).", "BLYP relaxation (24 atoms, 36 k-points, 11 steps): 26 s on 16 vCPUs (Intel Xeon).", "BLYP single point with band energies (24 atoms, 36 k-points, bands at 77 k-points): 12 s on 16 vCPUs (Intel Xeon).", "BLYP single point with band energies (24 atoms, 36 k-points, bands at 15 k-points): 13 s on 4 vCPUs (Intel Xeon).", "Together these used 14 vCPU-minutes."]}}